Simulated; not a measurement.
{"material": "A free film of monoclinic (P2₁/c) ZrO2 with (001) faces, 6 layers of cations thick, in a 2×1 cell, at its crystal's own lattice, bare, doped with 1 × (1 Zn for Zr and 1 O vacancy) in the cell", "series": ["A free film of ZrO2, 6 layers of cations thick, with 4 in each, at its crystal's own lattice, doped with 1 × (1 Zn for Zr and 1 O vacancy) in the cell. What changes is the phase and its face.", "A free film of monoclinic (P2₁/c) ZrO2 with (001) faces, 6 layers of cations thick, in a 2×1 cell, at its crystal's own lattice, bare, doped with 1 × (a dopant's neutral group) in the cell. What changes is the dopant.", "A free film of a compound in the phase monoclinic (P2₁/c) with (001) faces, 6 layers of cations thick, in a 2×1 cell, at its crystal's own lattice, bare, doped with 1 × (1 Zn for the host's cation and 1 O vacancy) in the cell. What changes is the compound."], "method": "Plane-wave PAW DFT in VASP 6.6.1, with static nuclei and a 600 eV cutoff, on a neutral periodic film of Zr23ZnO47 with 14 Å of vacuum and a dipole correction. It was cut from the crystal's r²SCAN+rVV10 structure (indexed on a cell of 5.130, 5.234 and 5.291 Å at 90.0°, 99.1° and 90.0°), with a face of 10.259 × 5.234 Å at 90.0°. Energies are on a 1×2 k-mesh that is shifted off Γ. Levels are on a 1×2 one with Γ, which can miss a band's edge, and so are HSE06's energies, as differences from r²SCAN+rVV10's. One-shot HSE06 is HSE06's energy and levels on r²SCAN+rVV10's orbitals, without self-consistency. There is no vibrational energy, substrate or electrode. The cell has 24 cation sites, 4 in each layer, so the dopants aren't dilute. At each depth the learned potential PET-MAD, with an electrostatic term of ours, searched their sites and surroundings, from the undoped film's r²SCAN+rVV10 structure. The dopants stay in the named layers of cations, or for an anion beside them, and anything that only balances their charge may lie about a layer further. The middle is only 2 layers under a face's, so it isn't the bulk. It is both central layers, which dopants may share, so the sign of the vacuum's step there can depend on which the search took. r²SCAN+rVV10 relaxed the lowest few, with every atom free and steps from PET-MAD, and the other functionals' values are single points on the lowest that keeps the phase, or failing that the lowest. For the solution energy the undoped film takes up 1 cation of wurtzite ZnO and gives off 1 cation of monoclinic ZrO2. By our own mark, a doped film keeps its phase if the bonds of the half of its cations that lie furthest from the dopants are, as vectors, within 0.16 Å of the undoped film's on average.", "known_errors": ["r²SCAN+rVV10's segregation energies, against 4 estimated from annealed surfaces (Y in ZrO2 and Al2O3, Ca in MgO and Mg in Al2O3): 143% off on average (our mark is 50%), and 3 are too large in size; 4 of 4 have the right sign. This missed our marks. Their trends across dopants, and the solution energies, are unchecked.", "The crystals' ionisation energies in HSE06, one-shot or self-consistent, against 9 from photoemission on oxides and GaN: 7% off on average (our mark is 10%), and 3 are too large in size; the changes between them are 71% off (mark 50%), and 24 of 27 go the right way. This missed our marks.", "A search with twice the effort, from another seed, found a lower form, by over 0.05 eV a cell, in 3 of 35 of the dopants' depths that keep their phase. The largest gain was 1.05 eV a cell, or 70% of their mean solution energy.", "In PBEsol, Quantum ESPRESSO's energies for each area differ from VASP's by 1.1% on average, in 82 of our bare films.", "On average over the 319 of our bare ZrO2 films that had both, one-shot HSE06 differs from self-consistent HSE06 by 0.2% in the energy for each area, +0.05 eV (+0.6%) in the ionisation energy and +0.12 eV (+2.4%) in the gap.", "A dopant's own empty level may be further off. One-shot gaps are wider than self-consistent ones by 10% in TiO2, 32% in CeO2, and within 5% of them in our other compounds that had both.", "A doped film often has several nearly tied forms, and which is lowest can change the vacuum's step by 1 eV, or as much as its whole size."], "doubts": ["Some of these results are doubtful; see the notes after them."], "thickness_at_the_crystal's_density_nm": 1.57, "segregation_energy_eV_per_Zn": {"about": "The film's energy with the dopants there, over that with them in its middle.", "in the top layer": {"r²SCAN+rVV10": -1.738, "r²SCAN": -1.711, "PBEsol": -1.63, "LDA": -1.769, "one-shot HSE06": -1.733, "methods_agree_on_the_sign": "yes"}, "in the second layer": {"r²SCAN+rVV10": -0.558, "r²SCAN": -0.597, "PBEsol": -0.561, "LDA": -0.548, "one-shot HSE06": -0.681, "methods_agree_on_the_sign": "yes"}}, "about_the_edges": "Against the vacuum beside each face. The film's own edges are its last filled and first empty levels, wherever in the film they lie.", "the_undoped_film's_own_edges_eV": {"r²SCAN+rVV10": {"top": {"ionisation_energy": 8.11, "electron_affinity": 3.84}, "bottom": {"ionisation_energy": 8.11, "electron_affinity": 3.84}, "gap": 4.27}, "one-shot HSE06": {"top": {"ionisation_energy": 8.86, "electron_affinity": 3.36}, "bottom": {"ionisation_energy": 8.87, "electron_affinity": 3.37}, "gap": 5.5}}, "about_the_sites": "Coordinations are Hoppe's effective ones, with their weighted bond lengths, and charges are Bader's. A vacancy's place is the undoped film's O site that is left over when the others are paired with the doped film's anions. Those often move so that two or more sites share the vacancy, and another of them, a few Å away, could then as well have been given.", "with_the_dopants": {"in the top layer": {"search": "PET-MAD relaxed 581 starts, of which 0 left the phase, and r²SCAN+rVV10 relaxed 1. Of PET-MAD's starts, 9 came from the forms that like dopants or hosts take.", "r²SCAN+rVV10_change_in_the_bonds_far_from_them_A": 0.02, "that_change_in_each_layer_from_the_top_A": [0.49, 0.24, 0.07, 0.03, 0.02, 0.01], "solution_energy_eV_per_Zn": {"r²SCAN+rVV10": -0.131, "r²SCAN": -0.103, "PBEsol": -0.093, "LDA": -0.181, "one-shot HSE06": -0.096, "methods_agree_on_the_sign": "yes"}, "change_from_the_undoped_film_in_the_top's_vacuum_over_the_bottom's_eV": {"PBEsol": -0.53, "LDA": -0.53}, "the_film's_own_edges_eV": {"r²SCAN+rVV10": {"top": {"ionisation_energy": 7.2, "electron_affinity": 3.24}, "bottom": {"ionisation_energy": 7.78, "electron_affinity": 3.82}, "gap": 3.96}, "one-shot HSE06": {"top": {"ionisation_energy": 8.02, "electron_affinity": 2.76}, "bottom": {"ionisation_energy": 8.6, "electron_affinity": 3.34}, "gap": 5.26}}, "r²SCAN+rVV10_sites": [{"what": "Zn", "depth_under_the_top_layer_A": 0.1, "coordination": 3.4, "bond_A": 1.948, "bader_charge_e": 1.29}, {"what": "O vacancy", "depth_under_the_top_layer_A": -1.15, "distances_to_those_before_A": [2.35]}]}, "in the second layer": {"search": "PET-MAD relaxed 685 starts, of which 30 left the phase, and r²SCAN+rVV10 relaxed 3. Of PET-MAD's starts, 19 came from the forms that like dopants or hosts take. The others ended +0.00 and +0.10 eV from this one.", "r²SCAN+rVV10_change_in_the_bonds_far_from_them_A": 0.03, "that_change_in_each_layer_from_the_top_A": [0.53, 0.63, 0.04, 0.02, 0.01], "solution_energy_eV_per_Zn": {"r²SCAN+rVV10": 1.049, "r²SCAN": 1.011, "PBEsol": 0.976, "LDA": 1.04, "one-shot HSE06": 0.956, "methods_agree_on_the_sign": "yes"}, "change_from_the_undoped_film_in_the_top's_vacuum_over_the_bottom's_eV": {"PBEsol": -0.1, "LDA": -0.1}, "the_film's_own_edges_eV": {"r²SCAN+rVV10": {"top": {"ionisation_energy": 8.01, "electron_affinity": 3.69}, "bottom": {"ionisation_energy": 8.11, "electron_affinity": 3.8}, "gap": 4.31}, "one-shot HSE06": {"top": {"ionisation_energy": 8.76, "electron_affinity": 3.23}, "bottom": {"ionisation_energy": 8.87, "electron_affinity": 3.34}, "gap": 5.53}}, "r²SCAN+rVV10_sites": [{"what": "Zn", "depth_under_the_top_layer_A": 3.07, "coordination": 4.2, "bond_A": 1.984, "bader_charge_e": 1.33}, {"what": "O vacancy", "depth_under_the_top_layer_A": 1.43, "distances_to_those_before_A": [2.98]}]}, "in the middle": {"search": "PET-MAD relaxed 596 starts, of which 145 left the phase, and r²SCAN+rVV10 relaxed 4. Of PET-MAD's starts, 16 came from the forms that like dopants or hosts take. The others ended -0.36 (out of the phase), +0.00 and +0.30 eV from this one.", "r²SCAN+rVV10_change_in_the_bonds_far_from_them_A": 0.13, "that_change_in_each_layer_from_the_top_A": [0.03, 0.07, 0.24, 0.5, 0.31, 0.24], "solution_energy_eV_per_Zn": {"r²SCAN+rVV10": 1.607, "r²SCAN": 1.608, "PBEsol": 1.537, "LDA": 1.588, "one-shot HSE06": 1.637, "methods_agree_on_the_sign": "yes"}, "change_from_the_undoped_film_in_the_top's_vacuum_over_the_bottom's_eV": {"PBEsol": -0.2, "LDA": -0.2}, "the_film's_own_edges_eV": {"r²SCAN+rVV10": {"top": {"ionisation_energy": 7.88, "electron_affinity": 3.94}, "bottom": {"ionisation_energy": 8.1, "electron_affinity": 4.17}, "gap": 3.94}, "one-shot HSE06": {"top": {"ionisation_energy": 8.64, "electron_affinity": 3.47}, "bottom": {"ionisation_energy": 8.87, "electron_affinity": 3.69}, "gap": 5.17}}, "r²SCAN+rVV10_sites": [{"what": "Zn", "depth_under_the_top_layer_A": 7.88, "coordination": 4.8, "bond_A": 2.045, "bader_charge_e": 1.35}, {"what": "O vacancy", "depth_under_the_top_layer_A": 7.12, "distances_to_those_before_A": [2.26]}]}}, "r²SCAN+rVV10_structure_with_the_dopants_in_the_top_layer": {"cell_A": [[10.259, 0.0, 0.0], [0.0, 5.234, 0.0], [0.0, 0.0, 29.3]], "fractional_positions": {"O": "0.7033 0.7577 0.7616; 0.5073 0.2526 0.7566; 0.9707 0.1882 0.7514; 0.4289 0.7208 0.7043; 0.9344 0.6899 0.7035; 0.7359 0.2759 0.6887; 0.2373 0.2262 0.6882; 0.1825 0.7153 0.6724; 0.7046 0.7811 0.6711; 0.4961 0.2966 0.6612; 0.9942 0.2714 0.6574; 0.4697 0.8072 0.6140; 0.9704 0.7922 0.6128; 0.2772 0.2517 0.5967; 0.7760 0.2537 0.5957; 0.2381 0.7444 0.5853; 0.7370 0.7434 0.5833; 0.0459 0.1854 0.5675; 0.5428 0.2018 0.5671; 0.0114 0.6888 0.5232; 0.5128 0.6988 0.5225; 0.3191 0.2447 0.5057; 0.8187 0.2428 0.5055; 0.2778 0.7525 0.4961; 0.7802 0.7520 0.4933; 0.0857 0.2969 0.4775; 0.5850 0.2972 0.4767; 0.0544 0.7926 0.4310; 0.5611 0.7850 0.4304; 0.8585 0.2513 0.4162; 0.3602 0.2444 0.4161; 0.3197 0.7368 0.4075; 0.8220 0.7476 0.4025; 0.1220 0.2003 0.3878; 0.6211 0.2197 0.3863; 0.1216 0.7322 0.3365; 0.6198 0.7821 0.3329; 0.8898 0.2556 0.3297; 0.3763 0.1799 0.3270; 0.3799 0.6900 0.3225; 0.8757 0.7615 0.3117; 0.1598 0.2832 0.2946; 0.6528 0.3342 0.2927; 0.1025 0.7807 0.2456; 0.3912 0.8342 0.2405; 0.6704 0.8279 0.2396; 0.9008 0.2829 0.2384", "Zr": "0.8197 0.9740 0.7266; 0.5897 0.5198 0.7234; 0.0746 0.4203 0.7126; 0.3445 0.5473 0.6445; 0.8417 0.5441 0.6403; 0.1323 0.0177 0.6293; 0.6211 0.0564 0.6291; 0.3882 0.9567 0.5520; 0.8893 0.9526 0.5512; 0.1673 0.4502 0.5396; 0.6684 0.4572 0.5377; 0.4287 0.5397 0.4619; 0.9307 0.5353 0.4608; 0.2083 0.0346 0.4488; 0.7103 0.0433 0.4476; 0.4694 0.9523 0.3723; 0.9743 0.9553 0.3698; 0.2553 0.4386 0.3583; 0.7413 0.4767 0.3573; 0.2488 0.9282 0.2821; 0.0090 0.5114 0.2776; 0.7844 0.0644 0.2732; 0.5354 0.6463 0.2728", "Zn": "0.3969 0.0727 0.7163"}}, "notes_on_the_results": {"doubts": ["The film with the dopants in the middle is only metastable. Another, in which the bonds far from them change by 0.35 Å, lies 0.36 eV a cell lower in r²SCAN+rVV10. No barrier towards the lower film was calculated, so this one may only rest on a shoulder on the way there.", "The undoped film may have such a lower form too, whether or not its own record has found one, so this doesn't show that the dopants cause it."]}, "run_times": ["a crystal's r²SCAN+rVV10 relaxation in VASP, with steps from PET-MAD, 10 runs (12 to 24 atoms): 274 to 1,537 s each on 16 vCPUs (AMD EPYC, Intel Xeon).", "a search of the faces with the learned potential PET-MAD, 4 runs (36 to 72 atoms): 185 to 308 s each on 16 vCPUs (AMD EPYC, Intel Xeon).", "a film's r²SCAN+rVV10 relaxation in VASP, with steps from PET-MAD, 14 runs (36 to 72 atoms): 556 to 3,091 s each on 16 vCPUs (AMD EPYC, Intel Xeon).", "a crystal's r²SCAN+rVV10 relaxation in VASP, with steps from PET-MAD, 3 runs (4 to 12 atoms): 177 to 446 s each on 8 vCPUs (AMD EPYC, Intel Xeon).", "a search of the dopants' sites with the learned potential PET-MAD, 12 runs (71 atoms): 151 to 421 s each on 32 vCPUs (AMD EPYC, Intel Xeon).", "a search of the dopants' sites with the learned potential PET-MAD, 11 runs (71 atoms): 23 to 145 s each on 8 vCPUs (AMD EPYC, Intel Xeon).", "a film's single points in VASP, in r²SCAN+rVV10, r²SCAN, PBEsol and the LDA, with Bader's charges by critic2, 4 runs (71 to 72 atoms): 1,695 to 2,064 s each on 16 vCPUs (AMD EPYC, Intel Xeon).", "a film's one-shot HSE06 single point in VASP, after one in r²SCAN+rVV10, 4 runs (71 to 72 atoms): 1,053 to 1,255 s each on 16 vCPUs (AMD EPYC, Intel Xeon).", "a crystal's single points in VASP, in r²SCAN+rVV10, r²SCAN, PBEsol and the LDA, with Bader's charges by critic2, 2 runs (4 to 24 atoms): 147 to 558 s each on 8 vCPUs (AMD EPYC).", "a crystal's one-shot HSE06 single point in VASP, after one in r²SCAN+rVV10 (24 atoms): 138 s on 16 vCPUs (AMD EPYC).", "a crystal's one-shot HSE06 single point in VASP, after one in r²SCAN+rVV10, 2 runs (4 to 12 atoms): 64 to 197 s each on 8 vCPUs (AMD EPYC).", "a crystal's single points in VASP, in r²SCAN+rVV10, r²SCAN, PBEsol and the LDA, with Bader's charges by critic2 (12 atoms): 179 s on 16 vCPUs (AMD EPYC)."]}